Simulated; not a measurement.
{"formula": "ZrIrIn", "space_group": "P-62m", "property": "magnetic moments under pressure", "method": {"name": "r²SCAN, from cells of slightly less and more volume with the shape and atoms relaxed, at 0 K", "program": "dft", "known_error": "In our tests of r²SCAN on three strongly magnetic metals, the net moment's fall with pressure was within 12% of the measured one in two of them, but three times too small in YFe₂, and in 29 crystals whose d ln m/d ln V was 1 or more, another meta-GGA found no magnetic order in half, and typically differed by a factor of two in the rest."}, "notes": ["The values leave out spin–orbit coupling."], "caution": "The crystal's structure or ground state is in some doubt; see the notes after the results.", "values": {"log_moment_slope_with_log_volume": null, "hydrostatic_bulk_modulus_GPa": 157}, "structure": {"cell": {"a": 7.683, "c": 3.324}, "sites": [["Zr", "3f", 0.3903, 0, 0], ["Ir", "1a", 0, 0, 0], ["Ir", "2d", "1/3", "2/3", 0.5], ["In", "3g", 0.7216, 0, 0.5]], "relaxed_in": "r²SCAN", "starting_structure": "a calculated one from the Open Quantum Materials Database"}, "ground_state": {"method": "r²SCAN", "program": "dft", "energy_above_hull_meV_per_atom": 4, "magnetic_order": "ferromagnetic", "kind_of_order_is_decided_in_this_method": false}, "notes_on_the_results": {"notes": ["With 2% less and more volume (steps of 0.02 in ln V), and the shape and atoms relaxed, in the same magnetic order, the pressure changes by +3.28 and −3.01 GPa, which is a bulk modulus of 157 GPa. Each 1% of volume changes a by 0.20% and c by 0.59%.", "The moments are too weak for a slope, at 0.040 μB per atom. From the squeezed cell to the stretched one, the integral of the spin density's size is 0.035, 0.040 and 0.043 μB per atom.", "The remaining notes are on the crystal's structure and ground state.", "The magnetic order is undecided, since the lowest states are too close to rank with confidence. DFT often gives a metal weak moments that the real one lacks, so this one's may not be real.", "Spin–orbit coupling takes the ground state's density of states at the Fermi level from 0.29 to 0.22 per eV per atom."]}, "run_times": {"this_property": ["r²SCAN relaxation in a fixed cell, 5 runs (9 atoms, 735 k-points, spin-polarised): from 23 s (2 steps) to 37 s (4 steps) on 16 vCPUs (AMD EPYC), summing to 2.4 min."]}}